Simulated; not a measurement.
{"material": "amorphous Ta₈₈Lu₁₂ oxide", "family": "amorphous high-κ oxides", "design": {"base": "Ta", "second": "Lu", "second_percent": 12, "third": null, "third_percent": 0, "fourth": null, "fourth_percent": 0, "nitrogen": 0}, "nominal_atomic_percent": {"Lu": 3.55, "O": 70.41, "Ta": 26.04}, "method": "One cell of this glass, which learned potentials quenched from the melt and DFT then relaxed. One cell's values scatter about the glass's. Springs kept the hot anions from pairing. So fast a quench leaves more disorder than a real glass has, and the composition may really crystallise or unmix. VASP then calculated the cells in r²SCAN+rVV10 at one k-point, without spin. A cell counts as relaxed if no force is over 0.15 eV/Å. A learned potential proposes how the ions follow a strain or a field, and directions in which it slides are pinned. That can leave one cell's modulus a fifth too high. The moduli are Voigt's averages, an upper bound. Neighbours are counted within 1.32 times the cation's usual distance to its three nearest anions, and their means are over the cations. The mean bond length averages each kind of bond's median. The formation energy is from the elements' crystals and molecules, whose runs had their own cutoff and k-meshes, with no correction. The electrons' responses are plain r²SCAN's. The spectrum is of independent electrons on a finer mesh, with the empty bands raised by HSE06's shift. Tauc's line is fitted where α is 30,000 to 200,000 per cm, and no gap is given where it ends well below the cells' lowest transitions. The index is at 633 nm, from ε∞ in a finite field, with that spectrum's dispersion.", "check_against_measurements": {"summary": "Against measurements on dense films and bulk glasses of oxides and oxynitrides, this method's mean error, and its root-mean-square error in a change, were: density 1% low and 5% (45 cases); Young's modulus 18% low and 21% (29 cases); index 1% high and 3% (34 cases); dielectric constant κ 3% low and 37% (76 cases); Tauc gap 13% low and 23% (31 cases, and 1 with no value). Over amorphous materials of all sorts, they were 1% high and 2% for 50 bond lengths, and 1% high and 13% for 53 coordination numbers. No formation energy or thermal conductivity was compared.", "properties": {"density": {"bar": "met", "least_change_taken_as_resolved": "12%"}, "Young's modulus": {"bar": "missed, with an error in a change of 21% (23% among films), against a bar of 11% and 64% for predicting no change", "least_change_taken_as_resolved": "26%"}, "refractive index": {"bar": "missed, with an error in a change of 4.1% among films, against a bar of 3.5% and 19% for predicting no change", "least_change_taken_as_resolved": "7%"}, "dielectric constant κ": {"bar": "missed, with an error in a change of 37% (45% among films), against a bar of 15% and 90% for predicting no change", "least_change_taken_as_resolved": "57%"}, "Tauc gap": {"bar": "missed, with an error in a change of 23%, against a bar of 9% and 39% for predicting no change", "least_change_taken_as_resolved": "26%"}, "mean bond length": {"bar": "missed, with an error in a change of 2.7% among films, against a bar of 2% and 22% for predicting no change", "least_change_taken_as_resolved": "4%"}, "mean coordination number": {"bar": "missed, with an error in a change of 13% (15% among films), against a bar of 10% and 69% for predicting no change", "least_change_taken_as_resolved": "17%"}}}, "atoms_in_the_cell": {"Lu": 3, "O": 72, "Ta": 27}, "density_g_per_cm3": 7.955, "youngs_modulus_gpa": 99.314, "mean_coordination": 5.8, "mean_bond_length_angstrom": 1.998, "formation_energy_ev_per_atom": -3.091, "static_dielectric_constant": 18.943, "refractive_index": 2.128, "tauc_gap_ev": 4.548, "bulk_modulus_gpa": 86.443, "shear_modulus_gpa": 37.949, "electronic_dielectric_constant": 4.344, "hse06_gap_between_levels_at_gamma_ev": 4.448, "failures": [], "structure_from_the_learned_potential": {"cubic_cell_side_angstrom": 11.194, "positions_angstrom": {"Lu": [[9.674, 3.648, 10.373], [8.769, 5.08, 3.771], [8.162, 9.366, 9.173]], "O": [[4.528, 0.503, 7.812], [9.607, 9.707, 3.54], [1.468, 9.079, 5.447], [1.685, 2.07, 2.845], [10.09, 3.499, 3.316], [9.44, 7.153, 0.379], [6.405, 5.664, 7.993], [4.982, 5.177, 5.817], [4.666, 9.989, 9.817], [1.273, 4.531, 2.591], [2.6, 0.368, 9.956], [8.206, 8.11, 2.185], [7.934, 8.768, 5.762], [10.497, 8.348, 6.112], [7.968, 5.108, 10.426], [5.977, 2.611, 6.266], [2.332, 10.532, 1.59], [6.413, 1.052, 9.77], [8.593, 3.993, 6.934], [1.75, 6.19, 10.146], [0.67, 8.533, 3.154], [4.095, 4.683, 9.43], [2.476, 1.311, 6.145], [0.955, 9.19, 9.431], [10.031, 2.422, 8.482], [1.318, 7.563, 7.673], [8.014, 0.709, 7.605], [5.903, 3.475, 11.107], [3.933, 7.776, 8.528], [2.751, 3.608, 4.912], [10.143, 0.503, 5.982], [6.5, 9.722, 7.851], [10.211, 9.873, 0.962], [2.689, 9.973, 7.636], [0.705, 0.207, 7.897], [8.572, 7.444, 8.245], [4.682, 0.95, 0.633], [4.812, 8.977, 6.025], [10.008, 9.807, 7.97], [7.733, 6.017, 5.596], [8.372, 2.131, 0.173], [10.148, 6.881, 3.658], [7.814, 5.383, 1.978], [3.411, 11.026, 4.146], [6.211, 0.354, 5.668], [10.209, 1.111, 2.378], [3.239, 6.066, 1.341], [6.38, 9.742, 3.51], [7.661, 11.081, 1.112], [2.335, 2.583, 8.586], [0.753, 11.165, 3.974], [5.945, 7.396, 1.836], [3.363, 8.38, 3.003], [8.212, 1.017, 4.209], [5.84, 6.419, 10.769], [0.2, 3.175, 6.074], [4.63, 2.067, 3.981], [3.07, 8.483, 11.142], [10.408, 5.894, 6.193], [6.581, 2.095, 2.375], [6.523, 3.264, 8.427], [9.375, 0.045, 9.874], [10.811, 4.421, 0.78], [7.323, 8.663, 11.033], [10.888, 1.932, 0.242], [1.984, 3.883, 11.116], [0.51, 7.103, 1.232], [0.18, 4.502, 8.897], [2.419, 5.063, 7.418], [1.979, 6.391, 4.839], [7.219, 3.733, 4.556], [5.0, 9.61, 1.176]], "Ta": [[10.494, 4.154, 7.183], [6.359, 9.728, 5.362], [0.666, 9.314, 7.394], [2.228, 7.836, 9.439], [10.174, 8.203, 1.882], [9.585, 0.532, 0.49], [4.603, 9.479, 8.009], [1.397, 5.474, 1.025], [6.86, 9.404, 1.605], [5.985, 4.899, 9.708], [0.455, 7.505, 4.777], [0.107, 2.943, 2.083], [2.222, 4.305, 9.315], [2.544, 0.814, 7.976], [2.848, 1.717, 4.319], [4.122, 7.714, 1.47], [7.613, 6.58, 0.608], [6.299, 1.382, 7.938], [9.92, 0.639, 7.841], [6.568, 1.97, 4.317], [6.735, 4.408, 6.577], [6.428, 1.833, 0.504], [2.104, 9.955, 3.373], [8.868, 7.265, 6.48], [3.122, 5.154, 5.749], [9.975, 0.182, 4.069], [3.599, 10.729, 0.081]]}}, "structure_relaxed_by_dft": {"cubic_cell_side_angstrom": 11.106, "positions_angstrom": {"Lu": [[9.561, 3.697, 10.254], [8.731, 5.015, 3.749], [8.089, 9.269, 9.13]], "O": [[4.486, 0.459, 7.768], [9.613, 9.689, 3.51], [1.504, 8.975, 5.382], [1.734, 2.098, 2.693], [10.011, 3.397, 3.286], [9.379, 7.101, 0.351], [6.317, 5.709, 7.928], [4.928, 5.147, 5.743], [4.655, 9.879, 9.764], [1.217, 4.558, 2.62], [2.556, 0.314, 9.914], [8.186, 8.073, 2.192], [7.903, 8.708, 5.691], [10.431, 8.293, 6.033], [7.844, 5.137, 10.313], [5.864, 2.624, 6.224], [2.331, 10.404, 1.649], [6.377, 1.064, 9.688], [8.537, 4.031, 6.895], [1.694, 6.127, 10.077], [0.663, 8.485, 3.13], [4.013, 4.706, 9.326], [2.44, 1.276, 6.118], [0.887, 9.115, 9.387], [9.959, 2.435, 8.388], [1.272, 7.472, 7.625], [7.954, 0.779, 7.485], [5.796, 3.483, 11.019], [3.887, 7.657, 8.486], [2.682, 3.514, 4.828], [10.115, 0.385, 5.966], [6.463, 9.644, 7.734], [10.128, 9.832, 0.899], [2.655, 9.841, 7.605], [0.687, 0.186, 7.886], [8.516, 7.344, 8.196], [4.65, 0.918, 0.669], [4.756, 8.858, 5.979], [9.894, 9.689, 7.91], [7.642, 5.996, 5.53], [8.307, 2.18, 0.171], [10.079, 6.816, 3.549], [7.761, 5.304, 1.957], [3.495, 10.872, 4.186], [6.152, 0.38, 5.669], [10.202, 1.09, 2.303], [3.264, 5.944, 1.328], [6.366, 9.743, 3.508], [7.597, 11.043, 1.083], [2.354, 2.542, 8.559], [0.905, 0.104, 3.999], [5.968, 7.333, 1.924], [3.375, 8.238, 3.002], [8.186, 1.026, 4.193], [5.694, 6.414, 10.774], [0.146, 3.057, 5.939], [4.562, 1.997, 3.942], [3.045, 8.401, 11.087], [10.355, 5.843, 6.028], [6.54, 2.101, 2.362], [6.424, 3.295, 8.365], [9.26, 0.072, 9.752], [10.706, 4.451, 0.763], [7.251, 8.581, 10.976], [10.817, 1.962, 0.161], [1.949, 3.815, 11.061], [0.57, 7.123, 1.164], [0.154, 4.489, 8.816], [2.287, 4.957, 7.304], [1.997, 6.326, 4.735], [7.151, 3.715, 4.54], [4.979, 9.489, 1.193]], "Ta": [[10.44, 4.105, 7.07], [6.302, 9.659, 5.37], [0.642, 9.227, 7.338], [2.18, 7.783, 9.402], [10.14, 8.167, 1.835], [9.513, 0.574, 0.475], [4.56, 9.353, 7.968], [1.4, 5.448, 1.024], [6.838, 9.365, 1.644], [5.892, 4.92, 9.639], [0.441, 7.386, 4.721], [0.128, 2.932, 2.01], [2.162, 4.269, 9.25], [2.525, 0.785, 7.938], [2.752, 1.623, 4.257], [4.154, 7.588, 1.458], [7.539, 6.558, 0.641], [6.226, 1.395, 7.842], [9.833, 0.631, 7.823], [6.487, 1.954, 4.284], [6.648, 4.422, 6.529], [6.359, 1.84, 0.487], [2.167, 9.8, 3.461], [8.8, 7.212, 6.423], [3.073, 5.063, 5.662], [9.96, 0.246, 4.056], [3.553, 10.603, 0.136]]}}, "run_times": ["melt and quench on the learned potential PET-MAD-S 1.6 (with VASP's single points, to correct its pressure), 6 runs (101 to 102 atoms): 4,783 to 6,497 s each on 4 vCPUs (AMD EPYC, Intel Xeon).", "r²SCAN+rVV10 relaxation in VASP, 6 runs (101 to 102 atoms): 1,068 to 8,475 s each on 16 vCPUs (AMD EPYC, Intel Xeon).", "r²SCAN response to a field in VASP, 4 runs (101 to 102 atoms): 1,505 to 3,880 s each on 16 vCPUs (AMD EPYC).", "r²SCAN+rVV10 force constants in VASP, 4 runs (101 to 102 atoms): 693 to 1,102 s each on 16 vCPUs (AMD EPYC).", "r²SCAN+rVV10 elastic constants in VASP, 6 runs (101 to 102 atoms): 635 to 1,886 s each on 16 vCPUs (AMD EPYC).", "HSE06 levels in VASP, 4 runs (101 to 102 atoms): 362 to 549 s each on 16 vCPUs (AMD EPYC, Intel Xeon).", "r²SCAN optical spectrum in VASP, 4 runs (101 to 102 atoms): 577 to 1,068 s each on 16 vCPUs (AMD EPYC).", "r²SCAN response to a field in VASP (again, by damped steps, as the Born charges had missed their sum rule) (101 atoms): 3,949 s on 16 vCPUs (AMD EPYC)."]}